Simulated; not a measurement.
{"formula": "Ag2Ta4O11", "space_group": "R-3c", "property": "point defect", "of": {"defect": "Ta vacancy", "site": ["Ta", "6b", 0, 0, 0]}, "method": {"name": "HSE06 supercell at one k-point, with the atoms held where r²SCAN left them after a search in PBEsol, and corrected for its size", "program": "VASP 6.6.1, with our DFT code for the band gap and the permittivities, and pydefect 0.10.1 for the correction", "known_error": "This sort of defect wasn't checked systematically, but donors' levels deeper than 0.1 eV were 0.3 eV from measured ones on average, and anion vacancies' 0.5 eV; it binds localised holes less deeply than our study in r²SCAN, by up to 2 eV in the widest gaps."}, "notes": ["The remaining notes are on the crystal's structure and ground state.", "r²SCAN puts Cu's and Ag's filled d levels too high, so such a compound's gap is typically 0.8 to 1.5 eV too narrow, and can close."], "caution": "Some of these results are doubtful; see the notes after them.", "structure": {"cell": {"a": 6.213, "c": 36.957}, "sites": [["Ag", "12c", 0, 0, 0.1707], ["Ta", "6b", 0, 0, 0], ["Ta", "18e", 0.3635, 0, 0.25], ["O", "12c", 0, 0, 0.0932], ["O", "18e", 0.752, 0, 0.25], ["O", "36f", 0.0347, 0.2768, 0.531]], "relaxed_in": "r²SCAN", "starting_structure": "a calculated one from the Materials Project"}, "values": {"stable_charges": null, "transition_levels": null}, "ground_state": {"method": "r²SCAN", "program": "our DFT code", "energy_above_hull_meV_per_atom": 0, "magnetic_order": "none"}, "notes_on_the_results": {"notes": ["Charges from +3 to −5 were calculated, in a supercell of 102 atoms whose images lie 10.8 Å apart. There, at one mean-value k-point, away from Γ, VASP relaxed 68 defect structures with PBEsol, and then, with r²SCAN, the best at each charge that the defect held. A relaxation stops, often at its first step in the second functional, once it is predicted to gain under 4 meV more in the first or 8 meV in the second, and that gain is counted. One that runs out of steps may have up to 50 meV left. The size correction (after Kumagai and Oba) uses a static permittivity of 59 to 107 by axis. Of two sites it is on the one that is lowest at a charge of −5, by 0.36 eV in PBEsol. Its other charges were started only there, and on another site its levels may differ.", "VASP then ran HSE06 on ten of the defect's structures and on the perfect cell, with the atoms held. Those are the states that were stable in r²SCAN or might become so, and the hybrid hasn't tested any other charge. The valence-band top is the perfect cell's highest level, moved by r²SCAN's step from its k-point to the true top, and the gap of 4.1 eV is HSE06's by our DFT code. These values leave out spin–orbit coupling, which narrows the ground state's gap by 0.04 eV.", "Its levels in HSE06 aren't settled, since not every run finished soundly.", "Counting from the valence-band top, the study from r²SCAN's energies, in the same gap, has (+3/+2) at 0.98 eV; (+2/0) at 1.19 eV; (0/−1) at 1.25 eV; (−1/−2) at 1.32 eV; (−2/−4) at 1.44 eV; (−4/−5) at 1.57 eV. That study's energy at a charge of −4 isn't plain r²SCAN's, whose self-interaction tends to spread a carrier. The trapped hole's energy is taken from its orbital, as calculated in the same structure without that carrier.", "These further numbers aren't settled. By HSE06's own states, at +3, +2, +1, 0, −1, −2, −3, −4 and −5, the metastable (−4/−5) lies 1.29 eV above the valence-band top, and (+2/−5) lies 1.31 eV above the valence-band top."]}, "run_times": {"this_property": ["Our DFT code, r²SCAN single point (34 atoms, 32 k-points): 22 s on 4 vCPUs (Intel Xeon Platinum 8259CL).", "Our DFT code, HSE06 single point with band energies (34 atoms, 32 k-points, bands at 2 k-points): 96 s on 16 vCPUs (AMD EPYC).", "Our DFT code, r²SCAN single point with band energies (34 atoms, 50 k-points, bands at 4 k-points): 31 s on 4 vCPUs (Intel Xeon Platinum 8124M).", "Our DFT code, r²SCAN DFPT Γ-point phonons, permittivity and Born charges with their ground state (34 atoms, 49 k-points, further k-points of its own for the field's response): 2.8 min on 16 vCPUs (AMD EPYC).", "pydefect, finite-size charge corrections, 96 runs: 2 to 6 s each on 4 vCPUs, summing to 3.9 min.", "Its runs, timed or not, include those on the perfect crystal, and the semilocal search for the defect's structures."]}}